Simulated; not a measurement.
{"formula": "Ba2PdIrO6", "space_group": "I4/m", "property": "Bader charges", "method": {"name": "r²SCAN, with Bader's analysis of the density", "program": "our DFT code", "known_error": "In our tests on over 100 crystals, our DFT code's and VASP's mean charges of an element differed by 0.01 e in the median, and by about 0.3 e at most, in perchlorates, where our DFT code's match a calculation with all the electrons."}, "notes": ["Sites are numbered by element in the order of the structure's list, and are given only where an element's atoms differ by 0.05 e or more.", "A Bader charge is not an oxidation state: in a salt it's usually smaller, and in an alloy it also counts how the atoms share the space.", "Our own script averages the atoms' charges, and gives any maximum of the density on a bond between two like atoms of a non-metal or metalloid to those atoms.", "The values leave out spin–orbit coupling.", "The remaining notes are on the crystal's structure and ground state.", "The magnetic orders were compared without spin–orbit coupling, which is strong on Ir, and can change which is lowest.", "r²SCAN can choose the wrong magnetic order, or give one to a crystal that really has none."], "caution": "The crystal's structure or ground state is in some doubt; see the notes after the results.", "structure": {"cell": {"a": 5.454, "c": 9.514}, "sites": [["Ba", "4d", 0, 0.5, 0.25], ["Pd", "2a", 0, 0, 0], ["Ir", "2b", 0, 0, 0.5], ["O", "4e", 0, 0, 0.2956], ["O", "8h", 0.1957, 0.3161, 0]], "relaxed_in": "r²SCAN", "starting_structure": "a calculated one from the Alexandria database"}, "values": {"mean_charges_e": {"Ba": 1.61, "Pd": 0.99, "Ir": 2.19, "O": -1.07}, "charges_of_unlike_sites_e": {"O1": -1.16, "O2": -1.02}, "mean_basin_volumes_Å3": {"Ba": 21.9, "Pd": 14.9, "Ir": 10.6, "O": 12.0}}, "ground_state": {"method": "r²SCAN", "program": "our DFT code", "energy_above_hull_meV_per_atom": 52, "magnetic_order": "antiferromagnetic"}, "notes_on_the_results": {"notes": ["The remaining notes are on the crystal's structure and ground state.", "Without a U, the gap in r²SCAN of a compound with moments on an open d shell can be several times too narrow."]}, "run_times": {"this_property": ["Our DFT code, r²SCAN single point with Bader charges (20 atoms, 432 k-points, spin-polarised): 55 s on 16 vCPUs (AMD EPYC)."]}}